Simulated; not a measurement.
{"formula": "Sc2S3", "space_group": "P-1", "property": "band gap under pressure", "method": {"name": "r²SCAN, from cells of slightly less and more volume with the shape and atoms relaxed, at 0 K", "program": "dft", "known_error": "In our tests of r²SCAN on nine mostly stiff crystals without moments, the gap's dE/d ln V was on average 1.0 eV from the measured one and its dE/dP 7 meV per GPa, though a soft crystal's error per GPa can be many times that."}, "notes": ["The remaining notes are on the crystal's structure and ground state.", "The gap in r²SCAN is typically 20 to 30% too narrow, by our tests."], "caution": "Some of these results are doubtful; see the notes after them.", "values": {"gap_slope_with_pressure_meV_per_GPa": -36.1, "gap_slope_with_log_volume_eV": 2.3, "least_direct_gap_slope_with_log_volume_eV": 0.92, "hydrostatic_bulk_modulus_GPa": 63.7}, "structure": {"cell": {"a": 6.41, "b": 6.409, "c": 12.266, "alpha": 79.98, "beta": 85.02, "gamma": 60.04}, "sites": [["Sc", "1a", 0, 0, 0], ["Sc", "1g", 0, 0.5, 0.5], ["Sc", "2i", 0.3324, 0.3327, 0], ["Sc", "2i", 0.3329, 0.8409, 0.4778], ["Sc", "2i", 0.3349, 0.7474, 0.7531], ["S", "2i", 0.0086, 0.7069, 0.8806], ["S", "2i", 0.0258, 0.1134, 0.6186], ["S", "2i", 0.3214, 0.4858, 0.6185], ["S", "2i", 0.3335, 0.0309, 0.8806], ["S", "2i", 0.343, 0.6171, 0.1213], ["S", "2i", 0.3467, 0.218, 0.3815]], "relaxed_in": "r²SCAN", "starting_structure": "a guess, made by putting other elements into another crystal's structure, and relaxing or resizing it with learned potentials"}, "ground_state": {"method": "r²SCAN", "program": "dft", "energy_above_hull_meV_per_atom": 12, "band_gap_eV": 1.59, "magnetic_order": "none"}, "notes_on_the_results": {"notes": ["With 2% less and more volume (steps of 0.02 in ln V), and the shape and atoms relaxed, the pressure changes by +1.33 and −1.22 GPa, which is a bulk modulus of 63.7 GPa. Each 1% of volume changes a by 0.30%, b by 0.31% and c by 0.38%, and the angles too.", "The r²SCAN gap changes by −48 meV when squeezed and by +44 meV when stretched, so dE/d ln V is 2.30 eV and dE/dP is −36.1 meV per GPa.", "The least direct gap changes by −20 meV when squeezed and by +17 meV when stretched, so its dE/d ln V is 0.92 eV and its dE/dP is −14.4 meV per GPa.", "A slope of under 1 eV in the volume is within the method's error, so even its sign is unsure.", "The remaining notes are on the crystal's structure and ground state.", "The crystal lies 12 meV per atom above another structure of this formula, one from the Materials Project in space group Fddd."]}, "run_times": {"this_property": ["r²SCAN relaxation in a fixed cell, 9 runs (20 atoms, 108 k-points): from 15 s (1 step) to 61 s (4 steps) on 16 vCPUs, summing to 5.3 min.", "r²SCAN single point with band energies, 3 runs (20 atoms, 24 k-points): from 10 s (bands at 55 k-points) to 11 s (bands at 61 k-points) on 16 vCPUs (AMD EPYC), summing to 31 s.", "Together these used 93 vCPU-minutes."]}}